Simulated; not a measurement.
{"formula": "Cu4Au5Ge", "space_group": "P4/mmm", "property": "Mössbauer parameters", "of": {"nucleus": "197Au"}, "method": {"name": "r²SCAN", "program": "dft", "known_error": "Those of linear gold(I) were 11 to 38% too small, and those of square-planar gold(III) up to 1.9 mm/s off, most of all where the measured one is near zero."}, "notes": ["Spin–orbit coupling is left out, which can move the gradients at and beside Au. In our tests it moved some heavy elements' by next to nothing, and Bi's in Bi₂Se₃ by over half."], "caution": "Some of these results are doubtful; see the notes after them.", "values": {"sites": {"Au1": {"isomer_shift_mm_per_s": null, "quadrupole_splitting_mm_per_s": 0.54, "Vzz_1e21_V_per_m2": 5.06, "asymmetry": 0, "Vzz_axis": "along c"}, "Au2": {"isomer_shift_mm_per_s": null, "quadrupole_splitting_mm_per_s": 0.68, "Vzz_1e21_V_per_m2": 6.4, "asymmetry": 0, "Vzz_axis": "along c"}, "Au3": {"isomer_shift_mm_per_s": null, "quadrupole_splitting_mm_per_s": 0.6, "Vzz_1e21_V_per_m2": 5.65, "asymmetry": 0, "Vzz_axis": "along c"}}}, "structure": {"cell": {"a": 2.904, "c": 18.119}, "sites": [["Cu", "2g", 0, 0, 0.0951], ["Cu", "2g", 0, 0, 0.2851], ["Au", "1c", 0.5, 0.5, 0], ["Au", "2h", 0.5, 0.5, 0.1901], ["Au", "2h", 0.5, 0.5, 0.3805], ["Ge", "1b", 0, 0, 0.5]], "relaxed_in": "r²SCAN", "starting_structure": "a calculated one from the Alexandria database"}, "ground_state": {"method": "r²SCAN", "program": "dft", "energy_above_hull_meV_per_atom": 63, "magnetic_order": "none"}, "notes_on_the_results": {"notes": ["The parameters are for atoms at rest. Velocities are for the γ ray of 77.3 keV. The splitting has the sign of eQVzz, for the ground level's tabulated quadrupole moment Q of +547 mb (Stone, IAEA, INDC(NDS)-0833, 2021). A site's number counts its element's sites in the structure's order.", "At Au1 the isomer shift comes out as +1.48 mm/s.", "At Au1, a coarser mesh of k-points changes the quadrupole splitting by 0.03 mm/s.", "At Au2 the isomer shift comes out as +1.50 mm/s.", "At Au3 the isomer shift comes out as +1.38 mm/s.", "By Löwdin's projections in the DFT code, Au1's d orbitals hold 9.76 electrons, and dxy + dx²−y² − (dxz + dyz)/2 − dz² is −0.01, with z along the axis of Vzz; Au2's d orbitals hold 9.76 electrons, and dxy + dx²−y² − (dxz + dyz)/2 − dz² is −0.01, with z along the axis of Vzz; Au3's d orbitals hold 9.72 electrons, and dxy + dx²−y² − (dxz + dyz)/2 − dz² is +0.01, with z along the axis of Vzz. These counts move charge from anions to cations, so they compare only between sites with like neighbours, and to about 0.03 electron. A positive imbalance makes Vzz more positive, but uneven p orbitals, which aren't counted, often outweigh it.", "The isomer shift is against a source in Pt, from the density at the nucleus by a straight line that is fitted to the measured shifts of 12 sites. It misses those by nearly a fifth of their range, so the shift isn't given as a value."]}, "run_times": {"this_property": ["r²SCAN single point with electric field gradients (10 atoms, 2,646 k-points): 78 s on 4 vCPUs (Intel Xeon).", "r²SCAN single point with electric field gradients on a coarser k-mesh as a check (10 atoms, 1,296 k-points): 89 s on 4 vCPUs (Intel Xeon).", "r²SCAN single point (10 atoms, 576 k-points): 46 s on 4 vCPUs (AMD EPYC).", "Together these used 14 vCPU-minutes."]}}